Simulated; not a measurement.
{"formula": "HgCd2Se3", "space_group": "Cc", "property": "spin–orbit splittings at the band edges", "method": {"name": "r²SCAN with spin–orbit coupling", "program": "dft", "known_error": "In our tests on 11 semiconductors with no atom heavier than tellurium, r²SCAN's split-off energies were typically 5% under the measured ones (in Carrier and Wei, arXiv:cond-mat/0403409), while its gaps are usually too narrow, and its spin splittings have had only one test against measurement (Sakano et al., arXiv:1205.3005)."}, "notes": ["The bands, and so the gap, were made self-consistent with spin–orbit coupling, with no atom moved.", "The remaining notes are on the crystal's structure and ground state.", "With spin–orbit coupling a gap in r²SCAN+rVV10 is usually too narrow, so it needn't be nearer the real one than the gap without."], "caution": "Some of these results are doubtful; see the notes after them.", "values": {"r²SCAN_gap_without_the_coupling_eV": 0.48, "r²SCAN_gap_with_the_coupling_eV": 0.37, "valence_top_at": "Γ", "conduction_bottom_at": "Γ", "valence_split_off_energy_eV": 0.31, "valence_spin_splitting_meV": 0, "valence_spin_splitting_coefficient_α_eV_Å": 0.09, "conduction_spin_splitting_meV": 0, "conduction_spin_splitting_coefficient_α_eV_Å": 0.05}, "structure": {"cell": {"a": 7.488, "b": 12.97, "c": 7.495, "beta": 109.52}, "sites": [["Hg", "4a", 0, 0.0839, 0], ["Cd", "4a", 0.0005, 0.25, 0.5007], ["Cd", "4a", 0.4986, 0.083, 0.5007], ["Se", "4a", 0.3732, 0.4159, 0.1234], ["Se", "4a", 0.3744, 0.2486, 0.627], ["Se", "4a", 0.3773, 0.0836, 0.127]], "relaxed_in": "r²SCAN+rVV10", "starting_structure": "a calculated one from the Alexandria database"}, "ground_state": {"method": "r²SCAN+rVV10", "program": "dft", "energy_above_hull_meV_per_atom": 12, "magnetic_order": "none"}, "notes_on_the_results": {"notes": ["r²SCAN's gap with the coupling, 0.37 eV, is well under HSE06's with spin–orbit coupling, 0.81, which can make the spin splittings many times too large.", "Without the coupling, the valence edge at Γ has three levels within 5.8 meV. With it, the second pair of levels there lies 4.2 meV lower than the first, and the third 308 meV lower. That fits one threefold level which the crystal field has split, with a split-off energy of 306 meV, though the levels' orbitals weren't examined.", "Without the coupling, the conduction edge isn't a threefold level that lies clear of the other bands, so it gets no split-off energy.", "Spins at the valence edge: the band's two branches lie within 1 meV of each other. Near Γ they part by 2αk, with a linear coefficient α of 0.09 eV Å along [0 1 0], 0.05 along [3 0 −1], and next to nothing at right angles to both. The spins mix Rashba's pattern with Dresselhaus's. Their component along any one axis makes up at most 90% of their squared length, with each direction of k weighted by its splitting squared. But the spin–orbit field that splits the branches keeps less to one axis than the spins do, since they follow it more fully along some axes than along others. The field's share, which is the largest α² over the sum of α² along α's three principal axes, is 74%, and counts as the overall share. Rashba's pattern makes up 22% of the spins' squared length, with the same weights.", "Spins at the conduction edge: the band's two branches lie within 1 meV of each other. Near Γ they part by 2αk, with a linear coefficient α of 0.05 eV Å along [3 0 2], under 0.05 along [0 1 0], and next to nothing at right angles to both. The spins turn the opposite way to k as k goes round the point, in Dresselhaus's pattern. Their component along any one axis makes up at most 71% of their squared length, with each direction of k weighted by its splitting squared. Rashba's pattern makes up 7% of the spins' squared length, with the same weights.", "The remaining notes are on the crystal's structure and ground state.", "In r²SCAN+rVV10, a gap as narrow as this crystal's is often half the real one, or less."]}, "run_times": {"this_property": ["r²SCAN single point, 2 runs (12 atoms): 16 s (3×3×3 k-mesh) and 46 s (5×5×5 k-mesh) on 4 vCPUs (AMD EPYC).", "r²SCAN single point with band energies (12 atoms, 84 k-points, bands at 136 k-points): 34 s on 16 vCPUs (AMD EPYC).", "r²SCAN single point with band energies (12 atoms, 84 k-points, bands at 5 k-points): 34 s on 4 vCPUs (AMD EPYC).", "r²SCAN+SOC single point with band energies (12 atoms, 60 k-points, with a search for the band edges over many further k-points): 1.9 min on 16 vCPUs (AMD EPYC).", "Together these used 46 vCPU-minutes."]}}